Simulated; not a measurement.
{"property": "adsorption energy", "adsorbate": "SiH2I2", "adsorbate_name": "diiodosilane", "adsorbate_formula": "H2I2Si", "surface": "bare Ir(111)", "series": ["Adsorption of the disubstituted silanes, SiH2X2, on bare Ir(111), changing the group X", "Adsorption of SiH2I2 on the close-packed faces of bare metals, changing the metal"], "definition": "The energy of the slab with one adsorbate, less those of the relaxed clean slab and the free adsorbate, so that a negative one means binding. It has no zero-point, thermal or spin–orbit term.", "method": "Plane-wave PAW DFT, with a dipole correction and Gaussian smearing of 0.2 eV, extrapolated to none. r²SCAN+rVV10 relaxed the slabs at a cutoff of 570 eV with a shifted 2×2 mesh, and their energies are single points with a shifted 3×3 mesh. rev-vdW-DF2 and vdW-DF2 each relaxed the lowest structure and its references again, with no search of its own (so a looser form may be lower in it) and with the slab scaled to its own lattice, at 510 eV (570 for vdW-DF2). The free adsorbate is in a box, at Γ with 0.01 eV of smearing. The DFT code's cutoffs are the middle of a smooth edge, and its single points have its search for lower electronic states. The slab's runs have no spin.", "slab": "The slab was cut from the bulk crystal, with 4 atomic layers. The lowest 2 are held at the bulk's places. Its cell has 64 Ir, and one adsorbate on one side, which is 0.98 per nm².", "search": "The learned potential PET-MAD with D3 and another learned potential proposed poses from 208 starts and 48 further moves. DFT took a few steps in 20 trials, and went on to relax 10. The search was for the whole molecule, and didn't look for its reactions, whose products may lie much lower. Whichever whole structure was lowest was relaxed further, with a tolerance of 0.005 eV/Å, and 2 that then reacted were dropped, with any similar ones. Starts were put in contact, so a barrier may lie between the gas and a structure here.", "known_errors": "Against 16 measured energies of NH₃ and small organic molecules on Cu, Ag, Au and Pt, r²SCAN+rVV10 failed our check. It missed them by 0.22 eV on average (31% of their mean), always binding too strongly, and changes between like cases by 0.22 eV (42%). The other methods' errors in the energies were 11% in rev-vdW-DF2, 34% in vdW-DF2 and 55% in RPBE (4 cases). None of those adsorbates had Si. Against the RPA on its own structures, on Cu, Ru, Mo and TiN, r²SCAN+rVV10 bound molecules more strongly by 0.42 eV on average (44%, in 38 cases), and atoms and radicals by 0.45 eV (12%, in 17). rev-vdW-DF2 did so by 21% and 13%. In 70 random cases, two searches that were at least as thorough as this one differed by over 0.05 eV in five (by up to 1.2 eV, or about 50%), and in a sixth only one of them found a minimum with the molecule whole. So a lower structure is missed in a few per cent or more. In 25 cases, 1.3 to 2 times the area moved the energy by 0.02 eV on average (1%), and 0.19 at most. On ten metallic faces two more held layers moved CO's and O's energies by 0.06 eV on average (2%), and by 0.13 at most. ", "adsorption_energy_eV": {"r²SCAN+rVV10": -1.23}, "lower_product_from_another_start": {"about": "So in r²SCAN+rVV10 the whole adsorbate is at best metastable. The barrier to this wasn't calculated and may be high, and other products may lie lower.", "binding": "It is split into SiH (bonded to the surface's Ir), H (bonded to the surface's Ir) and 2 × I (bonded to the surface's Ir). Within the adsorbate 1 Si–H and 2 I–Si bonds opened.", "energy_from_the_same_zero_eV": {"r²SCAN+rVV10": -5.22, "rev-vdW-DF2": -4.63}}, "log10_of_the_desorption_rate_per_s": {"about": "Only an estimate, which takes the binding energy for the barrier. Its prefactor of 1e16 per second is assumed, and could be off by two or three powers of ten. Each 0.1 eV of error in the energy is about another, and r²SCAN+rVV10 mostly binds too strongly, so the true rate is probably higher, and may lie outside the range. A reaction may come first.", "150 °C": {"r²SCAN+rVV10": 1, "range_over_the_functionals": [1, 9]}, "300 °C": {"r²SCAN+rVV10": 5, "range_over_the_functionals": [5, 11]}}, "in_r²SCAN+rVV10": {"geometry": {"about": "A bond here is a distance within 0.4 Å of the sum of two covalent radii, or 0.3 Å with H.", "binding": "1 of its I is bonded to 1 Ir of the surface; 1 of its I is bonded to 3 Ir of the surface.", "bonds_to_the_surface": {"adsorbate I (which had bonds to 1 Si) to surface Ir": {"ang": [2.71, 2.73, 2.86, 3.19], "bond_index_ICOBI": [0.31, 0.27, 0.18, 0.07]}}, "height_of_its_lowest_I_over_the_outermost_Ir_ang": 2.43, "its_most_changed_bonds_free_and_adsorbed_ang": {"I–Si": [[2.435, 2.555], [2.435, 2.476]], "Si–H": [[1.475, 1.484], [1.475, 1.479]]}, "largest_move_in_the_slab_but_for_H_ang": {"Ir": 0.08}, "shortest_distance_to_its_periodic_images_ang": 7.0}, "parts_of_the_energy_eV": {"straining_the_slab": 0.13, "straining_the_adsorbate": 0.1, "joining_the_two_in_those_shapes": -1.46}, "rVV10's_term_within_the_whole_eV": -0.73, "bader_charges_e": {"net_on_the_adsorbate's_atoms": 0.38, "at_its_closest_bonds_before_and_after": {"adsorbate I (which had bonds to 1 Si)": [-0.59, -0.34], "surface Ir": [-0.07, -0.08]}}, "dipole_of_the_free_adsorbate_debye": 0.78, "work_function_clean_and_covered_eV": [5.63, 4.15], "d_band_centre_of_the_clean_site_from_the_fermi_level_eV": {"Ir": -2.32}, "vibrations": {"about": "Harmonic and unscaled. The slab is fixed but for atoms bonded to the adsorbate (unless 6.5 or more times as heavy as their partner), so some modes are partly the slab's. The zero-point change is with all of it fixed. The adsorbed list has only modes with over 12% of their kinetic energy on the adsorbate. Modes against the surface are rough, and those under 100 cm⁻¹ aren't listed.", "free_per_cm": [2261, 2242, 929, 792, 664, 497, 395, 326], "adsorbed_per_cm": [2236, 2193, 836, 653, 566, 343, 325, 249], "change_of_zero_point_energy_on_adsorption_eV": -0.02}, "structure": {"about": "In Å, from the slab's nearest atom, with z along the outward normal.", "cell_ang": [[10.844, 0.0, 0.0], [-5.422, 9.391, 0.0], [0.0, 0.0, 28.0]], "adsorbate": ["Si -1.41 -1.59 3.38", "H -1.02 -2.92 2.87", "H -1.54 -1.51 4.86", "I -3.65 -0.90 2.36", "I 0.28 0.10 2.70"], "nearest_atoms_of_the_slab": ["Ir 0.00 0.00 0.00", "Ir -2.73 0.01 -0.04", "Ir -4.09 -2.38 -0.05", "Ir -1.34 -2.39 -0.09", "Ir -5.48 0.03 -0.08", "Ir -0.01 -4.70 -0.08", "Ir 2.72 0.00 -0.08", "Ir 1.34 2.37 -0.08", "Ir 1.35 -2.37 -0.08", "Ir -2.72 -4.71 -0.07"]}}, "as_the_other_functionals_relaxed_it": {"rev-vdW-DF2": {"lattice_longer_by_percent": 0.6, "binding": "1 of its I is bonded to 1 Ir of the surface; 1 of its I is bonded to 2 Ir of the surface.", "bond_from_its_I_to_Ir_ang": 2.74}, "vdW-DF2": {"lattice_longer_by_percent": 4.0, "binding": "1 of its I is bonded to 1 Ir of the surface.", "bond_from_its_I_to_Ir_ang": 3.0}}, "orbital_levels_from_the_vacuum_eV": {"about": "An empty level within 1.2 eV of the vacuum is left out.", "r²SCAN+rVV10": {"free_adsorbate": {"highest_filled": -6.93, "lowest_empty": -2.03}}}, "runs_below": "They are those on the slab with its adsorbate, and any that ran out of memory. The references' had like inputs, and are left out with their warnings. The first steps were stopped after six on purpose, which the DFT code can call a failure.", "run_times": ["relaxations with a learned potential, and not DFT (69 atoms): 23 s on one shared H100.", "search for poses with the learned potential PET-MAD-S 1.6.0 and D3 (69 atoms): 1,019 s on 16 vCPUs (AMD EPYC).", "r²SCAN+rVV10 first steps from several poses in the DFT code, 6 runs (69 atoms): 359 to 2,927 s each on 8 vCPUs (AMD EPYC, Intel Xeon).", "r²SCAN+rVV10 relaxation, 12 runs (69 atoms): 126 to 1,214 s each on 8 vCPUs (AMD EPYC, Intel Xeon).", "r²SCAN+rVV10 forces at displaced structures, for vibrations, in the DFT code, 3 runs (69 atoms): 2,434 to 4,884 s each on 8 vCPUs (AMD EPYC, Intel Xeon).", "r²SCAN+rVV10 single point, 5 runs (69 atoms): 379 to 971 s each on 8 vCPUs (AMD EPYC, Intel Xeon).", "rev-vdW-DF2 relaxation, 2 runs (69 atoms): 153 to 215 s each on 8 vCPUs (AMD EPYC).", "rev-vdW-DF2 single point, 2 runs (69 atoms): 73 to 87 s each on 8 vCPUs (AMD EPYC).", "vdW-DF2 relaxation, 2 runs (69 atoms): 370 to 641 s each on 8 vCPUs (AMD EPYC, Intel Xeon).", "vdW-DF2 single point, 2 runs (69 atoms): 92 to 126 s each on 8 vCPUs (AMD EPYC)."]}